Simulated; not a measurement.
{"formula": "Sc2Rh3Si5", "space_group": "Ibam", "property": "plasma frequency and Fermi velocity", "method": {"name": "r²SCAN", "program": "The DFT code and BoltzTraP2 26.3.1", "known_error": "In our tests on 28 metals, its plasma frequencies missed the measured ones by 13% in the median and were mostly too high, most of all in the magnets Fe and FeSn, at 1.7 and 2.6 times the measured."}, "notes": ["BoltzTraP2 interpolated the bands from 356 irreducible k-points. The sums over the Fermi surface are at 300 K, without spin–orbit coupling. The plasma frequency is Drude's, unscreened. All electrons are taken to have one mean free path λ, which isn't calculated. Correlations that make electrons heavier are left out."], "caution": "The crystal's structure or ground state is in some doubt; see the notes after the results.", "values": {"plasma_frequency_eV": 2.56, "rms_fermi_velocity_1e5_m_per_s": 3.34, "resistivity_times_mean_free_path_1e-16_ohm_m2": 27.3, "lowest_plasma_frequency_eV": 2.23, "highest_plasma_frequency_eV": 2.8, "resistivity_times_mean_free_path_along_best_axis_1e-16_ohm_m2": 22.5, "resistivity_times_mean_free_path_along_worst_axis_1e-16_ohm_m2": 35.8}, "structure": {"cell": {"a": 9.748, "b": 11.349, "c": 5.584}, "sites": [["Sc", "8j", 0.2278, 0.3669, 0], ["Rh", "4a", 0, 0, 0.25], ["Rh", "8j", 0.1106, 0.6409, 0], ["Si", "4b", 0.5, 0, 0.25], ["Si", "8g", 0, 0.2204, 0.25], ["Si", "8j", 0.1605, 0.1037, 0]], "relaxed_in": "r²SCAN", "starting_structure": "a calculated one from the Alexandria database"}, "ground_state": {"method": "r²SCAN", "program": "dft", "energy_above_hull_meV_per_atom": 20, "magnetic_order": "none"}, "notes_on_the_results": {"notes": ["The plasma frequency is 2.80 eV along c, 2.61 along b and 2.23 along a, with a root mean square of 2.56. On their own k-mesh, these sums have 0.35 states per eV and atom at the Fermi level.", "The resistivity times λ is 22.5 × 10⁻¹⁶ Ω m² along c, 26.7 along b and 35.8 along a, with a harmonic mean of 27.3.", "The remaining notes are on the crystal's structure and ground state.", "Another structure of this formula, one built by analogy with a form of Y₂Rh₃Si₅, in space group C2/c, lies 8 meV per atom below the crystal."]}, "run_times": {"this_property": ["r²SCAN single point with band energies, 5 runs (20 atoms, 144 k-points): from 15 s (bands at 120 k-points) to 77 s (bands at 320 k-points) on 16 vCPUs, summing to 3.5 min.", "BoltzTraP2, band interpolation and Boltzmann transport, 3 runs (20 atoms, 7 bands): from 3 s (54 irreducible k-points) to 4 s (356 irreducible k-points) on 4 vCPUs (AMD EPYC), summing to 10 s.", "Together these used 56 vCPU-minutes."]}}